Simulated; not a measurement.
{"formula": "CaSiO3", "space_group": "C2/c", "property": "point defect", "of": {"defect": "interstitial O"}, "method": {"name": "DD-RSH-CAM supercell at one k-point, with the atoms held where r²SCAN left them after a search in PBEsol, and corrected for its size", "program": "VASP 6.6.1, with our DFT code for the band gap and the permittivities, and pydefect 0.10.1 for the correction", "known_error": "This sort of defect wasn't checked systematically, but donors' levels deeper than 0.1 eV were 0.4 eV from measured ones on average, and anion vacancies' 0.2 eV."}, "notes": ["Charges from +2 to −2 were calculated, in a supercell of 90 atoms whose images lie 10.5 Å apart. There, at one mean-value k-point, away from Γ, VASP relaxed 17 defect structures with PBEsol, and then, with r²SCAN, the best at each charge that the defect held. A relaxation stops, often at its first step in the second functional, once it is predicted to gain under 4 meV more in the first or 8 meV in the second, and that gain is counted. One that runs out of steps may have up to 50 meV left. The size correction (after Kumagai and Oba) uses a static permittivity of 7.6 to 10.4 by axis.", "Each charge's spin was chosen at a k-point that splits degenerate levels, and in PBEsol unless another came close there, so a higher one may be the true one. Only its likeliest places were calculated, so a lower one may have been missed. Only the nearest neighbours are listed, so longer bonds may be left out.", "The remaining notes are on the crystal's structure and ground state.", "A real form can lie above another if it is made at high pressure or temperature. DFT can also misrank two forms, as r²SCAN puts rutile above anatase, and hcp Co above bcc.", "The gap in r²SCAN is typically 20 to 30% too narrow, by our tests."], "caution": "Some of these results are doubtful; see the notes after them.", "structure": {"cell": {"a": 11.806, "b": 6.846, "c": 10.513, "beta": 111.26}, "sites": [["Ca", "4c", 0.25, 0.25, 0], ["Ca", "8f", 0.0869, 0.2407, 0.499], ["Si", "4e", 0, 0.8407, 0.25], ["Si", "8f", 0.1281, 0.4528, 0.2447], ["O", "4e", 0, 0.3581, 0.25], ["O", "8f", 0.0499, 0.0558, 0.8948], ["O", "8f", 0.1116, 0.3061, 0.7477], ["O", "8f", 0.1277, 0.4043, 0.096], ["O", "8f", 0.2293, 0.3989, 0.3876]], "relaxed_in": "r²SCAN", "starting_structure": "a measured one from the Crystallography Open Database"}, "values": {"host_band_gap_eV": 8.92, "stable_charges": [2, 1, 0, -2], "transition_levels": [{"charges": "+2/+1", "above_valence_band_eV": 2.09, "below_conduction_band_eV": 6.83}, {"charges": "+1/0", "above_valence_band_eV": 2.44, "below_conduction_band_eV": 6.48}, {"charges": "0/-2", "above_valence_band_eV": 4.41, "below_conduction_band_eV": 4.51}]}, "ground_state": {"method": "r²SCAN", "program": "our DFT code", "energy_above_hull_meV_per_atom": 17, "magnetic_order": "none"}, "notes_on_the_results": {"notes": ["VASP then ran DD-RSH-CAM on five of the defect's structures and on the perfect cell, with the atoms held. Those are the states that were stable in r²SCAN or might become so, and the hybrid hasn't tested any other charge. The valence-band top is the perfect cell's highest level, moved by r²SCAN's step from its k-point to the true top, and the gap of 8.9 eV is DD-RSH-CAM's by our DFT code. DD-RSH-CAM's share of exact exchange falls from 100% at short range to 37% at long range, which is the inverse of the crystal's electronic permittivity, and is half way between at 0.3 Å.", "As the Fermi level rises through the gap, the defect's charge goes from +2 to +1, then 0, then −2. (+2/+1) lies 2.09 eV above the valence-band top and 6.83 eV below the conduction-band bottom. (+1/0) lies 2.44 eV above the valence-band top and 6.48 eV below the conduction-band bottom. (0/−2) lies 4.41 eV above the valence-band top and 4.51 eV below the conduction-band bottom. It takes more than one electron at once (negative U), and there the charge −1 lies 0.94 eV higher.", "Counting from the valence-band top, the study from r²SCAN's energies, in HSE06's gap of 6.5 eV, has (+2/+1) at 0.37 eV; (+1/0) at 1.01 eV; (0/−2) at 2.56 eV. That puts (+2/+1) 6.17 eV, (+1/0) 5.53 eV and (0/−2) 3.98 eV below HSE06's conduction-band bottom.", "At a charge of −2, it has 2 Si at 1.67 Å, and 2 Si atoms have moved 0.8 to 0.9 Å towards it. At a charge of 0, it has 1 O at 1.51 Å. At a charge of +1, with one unpaired electron and 75% of the atoms' spin on one O, it has 1 O at 1.40 Å. At a charge of +2, it has 2 O at 1.47 to 1.50 Å, and 2 O atoms have moved 0.8 Å towards it.", "At a charge of +1, DD-RSH-CAM leaves a force of 3.0 eV/Å, net of any in the perfect cell, on an atom, so that state might gain up to some tenths of an eV by relaxing.", "In the study in r²SCAN, the last hole at a charge of +2 and +1 is bound hardly more deeply, if at all, than one that traps itself in the perfect crystal, which gains 1.05 eV with its self-interaction avoided. So it may belong or pass to the host, and those charges may not be stable. In our tests on nine oxides of Zn, Cd or main-group metals, DD-RSH-CAM's gap was always wider than the measured one, by 0.7 eV on average. So this gap may be too wide, and levels may lie nearer one edge or both than is given.", "The remaining notes are on the crystal's structure and ground state.", "The crystal lies 17 meV per atom above another structure of this formula, a measured one (COD 9005777) in space group P-1."]}, "run_times": {"this_property": ["Our DFT code, r²SCAN DFPT permittivity and Born charges with their ground state (30 atoms, 24 k-points, further k-points of its own for the field's response): 26 s on 16 vCPUs (AMD EPYC).", "Our DFT code, RPA@r²SCAN dielectric matrix at one q-point with its ground state (30 atoms, 3 k-points, 1,652 empty bands, 150 eV screening cutoff): 56 s on 16 vCPUs (AMD EPYC).", "Our DFT code, DD-RSH-CAM single point (30 atoms, 15 k-points): 90 s on 16 vCPUs (Intel Xeon 6975P-C).", "Our DFT code, DD-RSH-CAM's screened stand-in single point with band energies (30 atoms, 15 k-points, bands at 1 k-point): 94 s on 16 vCPUs (AMD EPYC).", "Our DFT code, r²SCAN single point (30 atoms, 24 k-points): 11 s on 4 vCPUs (AMD EPYC).", "Our DFT code, HSE06 single point with band energies (30 atoms, 15 k-points, bands at 1 k-point): 64 s on 16 vCPUs (AMD EPYC).", "Our DFT code, r²SCAN single point with band energies (30 atoms, 63 k-points, bands at 4 k-points): 11 s on 16 vCPUs (AMD EPYC).", "Our DFT code, r²SCAN DFPT Γ-point phonons, permittivity and Born charges with their ground state (30 atoms, 24 k-points, further k-points of its own for the field's response): 6 s on one H100 GPU.", "pydefect, finite-size charge corrections, 20 runs: 2 to 3 s each on 4 vCPUs, summing to 45 s.", "Its runs, timed or not, include those on the perfect crystal, and the semilocal search for the defect's structures."]}}